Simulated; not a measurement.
{"capacitor": "A film of tetragonal (P4mm) BaTiO₃ (001), 17 cation planes thick, ending in BaO, at the polar bulk's lattice, between RuO₂-ended SrRuO₃(001) electrodes, with Pb in place of all the outermost cations at the top face", "model": "It's a periodic stack at 0 K, which starts as one domain with abrupt, coherent interfaces, though the search may move their outermost anions. One slab of the electrode joins the film's top to the next image's bottom, which shorts the capacitor. The cell's area is 15.7 Å², each plane has 1 of the film's cations, and the electrodes are strained onto it. All but three planes at each face of the film move sideways as one, so in its middle the octahedra can't tilt, nor the film polarise in its plane. Each electrode is centred on the fourfold axis of a simple perovskite's cell, and the stack is held to whatever symmetry it has.", "method": "Plane-wave PAW DFT in VASP 6.6.1 at 520 eV, with 6 irreducible k-points, Gaussian smearing of 0.15 eV and no spin. For each face the learned potential PET-MAD proposed structures, from the registries that keep a simple perovskite's fourfold axis, at one orientation of the electrode. The whole stack's atoms and its third cell vector were then relaxed in r²SCAN+rVV10, with PET-MAD proposing the steps. Every other method is a single point on that structure. A barrier is the distance from the Fermi level to the film's band edge, extrapolated to its outermost cations along the straight line of the electrostatic potential at its middle's atoms, whose slope is the field. In a polar (001) fluorite that line is fitted with a tail from each face, which falls to 31% a plane, so its field is the one that the middle would have without the faces' distortions. r²SCAN+rVV10's edges are those of a crystal that repeats the film's middle, on a Γ-centred mesh and without spin–orbit coupling. Each other method's edges are those, moved by its difference from r²SCAN+rVV10 in the bulk. r²SCAN+rVV10, PBEsol, LDA and RPBE, whose gaps are too small, are each self-consistent in the whole stack, as is TASK, whose gap is wider. The values with HSE06's edges keep r²SCAN+rVV10's potential and Fermi level in the stack. The polarisation is the Berry phase of the crystal that repeats the middle, and the displacement field adds the electrons' response to the film's field, by PBEsol's optical permittivity. A layer's offset is null where it lacks a fifth or more of the bulk's anions. A contact is a pair within 1.2 times the sum of its covalent radii, and isn't a bond where anions lie between two metals.", "known_errors": "These ideal interfaces miss our marks against measured ones, which are rough, oxidised and full of defects. Our 52 barriers with HSE06's edges are a mean of 0.6 eV (28%) off, counting three that we couldn't calculate as wholly wrong, and their changes between electrodes 0.47 eV (94%), with 71% of signs right. In GaN the Fermi level always came out too near the valence band, by up to 1.2 eV. In our own tests, HSE06 in the whole stack differed from its edges alone by a mean of 0.15 eV, and by up to 0.7 (25%). An electrode twice as thick moved two stacks' barriers by up to 0.07 eV (3%), and Quantum ESPRESSO matched VASP's PBEsol barriers to a mean of 0.01 eV (under 1%). The barriers' changes on switching also miss our mark. Eight are a mean of 0.7 eV (130%) from measured ones, which is worse than guessing no change. SrRuO₃'s screening length on BaTiO₃ is 2.1 and 3.4 times two measured ones. An electrode twice as thick moved two stacks' changes by 0.05 eV (14 and 10%). The four built-in voltages that we checked against measurements were a mean of 1.3 V (about 190%) off, and two had the wrong sign. These energies have no measured values to be checked against. Faces of nearly the same energy can have very different barriers, and the search can miss a lower one. Between HfO₂, Hf₀.₅Zr₀.₅O₂ and ZrO₂ on one electrode, beyond the usual shift between those films, 30% of the barriers differed by over 0.25 eV (14% of their mean), and the worst by 2.5 eV, which can reverse the change on switching. So such a difference may come from the face that was found, and not from the film or electrode.", "numerical_checks": {"polarised_upwards": "The relaxation took 10 DFT points, and left a largest force of 0.022 eV/Å. A single point with spin ended with moments of up to 1.45 µB, on Ru, and an energy 1.175 eV a cell lower. A finer k-mesh moves PBEsol's barriers by up to 0.008 eV (0.4% of its gap), and the voltage across the film from -0.665 to -0.662 V (by 0%). Spin moves r²SCAN+rVV10's barriers by up to 0.139 eV (6.3% of its gap), and the voltage across the film from -0.734 to -0.677 V (by 8%).", "polarised_downwards": "The relaxation took 5 DFT points, and left a largest force of 0.016 eV/Å. A single point with spin ended with moments of up to 1.48 µB, on Ru, and an energy 1.164 eV a cell lower. A finer k-mesh moves PBEsol's barriers by up to 0.014 eV (0.8% of its gap), and the voltage across the film from 0.617 to 0.623 V (by 1%). Spin moves r²SCAN+rVV10's barriers by up to 0.085 eV (3.8% of its gap), and the voltage across the film from 0.674 to 0.663 V (by 2%)."}, "doubts": ["In the capacitor that it's compared with, spin moves r²SCAN+rVV10's barriers by up to 0.126 eV (5.6% of its gap), and the voltage across the film from -0.761 to -0.707 V (by 7%).", "Some of these results are doubtful; see the notes after them."], "the_film's_bulk": {"lattice": "stress-free", "atoms_in_its_cell": 5, "that_cell's_r²SCAN+rVV10_edges_A": [3.965, 3.965, 4.061], "angles_deg": [90.0, 90.0, 90.0], "gaps_eV": {"r²SCAN+rVV10": 2.23, "PBEsol": 1.83, "LDA": 1.78, "RPBE": 1.91, "TASK": 2.62, "HSE06": 3.33}, "the_polar_phase's_r²SCAN+rVV10_polarisation_across_the_film_uC_per_cm2": 34.4, "its_PBEsol_optical_permittivity": 5.65}, "the_electrodes": {"crystal": "cubic perovskite SrRuO₃", "face": "RuO₂-ended SrRuO₃(001)", "r²SCAN+rVV10_bulk_a_b_c_A": [3.919, 3.919, 3.919], "principal_strains_to_fit_the_film_percent": [1.2, 1.2], "atomic_planes": 7, "atoms_in_its_first_plane": {"Ru": 1, "O": 2}}, "on_switching": {"about": "Each electrode keeps one registry in both polarities, but its bonding can change. The effective screening length is ε₀ times the barrier's change over the displacement field's, and is negative where that bonding outweighs the imperfect screening.", "the_bottom_electrode": {"electron_barrier_with_the_polarisation_pointing_away_less_towards_it_eV": {"r²SCAN+rVV10": 0.84, "PBEsol": 0.75, "LDA": 0.75, "RPBE": 0.77, "TASK": 0.93, "the_methods_agree_in_sign": "yes", "PBEsol_on_a_finer_k-mesh": 0.75, "r²SCAN+rVV10_with_spin": 0.77}, "r²SCAN+rVV10_effective_screening_length_A": 0.164}, "the_top_electrode": {"electron_barrier_with_the_polarisation_pointing_away_less_towards_it_eV": {"r²SCAN+rVV10": 0.57, "PBEsol": 0.53, "LDA": 0.53, "RPBE": 0.55, "TASK": 0.64, "the_methods_agree_in_sign": "yes", "PBEsol_on_a_finer_k-mesh": 0.53, "r²SCAN+rVV10_with_spin": 0.57}, "r²SCAN+rVV10_effective_screening_length_A": 0.112}, "built-in_voltage_as_the_top's_electron_barrier_less_the_bottom's_interpolated_to_no_displacement_field_V": {"r²SCAN+rVV10": -0.07, "PBEsol": -0.06, "LDA": -0.06, "RPBE": -0.06, "TASK": -0.06, "the_methods_agree_in_sign": "yes"}, "mean_of_the_two_electron_barriers_upwards_less_downwards_eV": {"r²SCAN+rVV10": 0.13, "PBEsol": 0.11, "LDA": 0.11, "RPBE": 0.11, "TASK": 0.14, "the_methods_agree_in_sign": "yes"}, "energy_polarised_upwards_less_downwards_J_per_m2": {"r²SCAN+rVV10": 0.04, "PBEsol": 0.03, "LDA": 0.03, "RPBE": 0.04, "the_methods_agree_in_sign": "too close to tell", "PBEsol_on_a_finer_k-mesh": 0.03, "r²SCAN+rVV10_with_spin": 0.03}, "r²SCAN+rVV10_voltage_on_the_top_electrode_that_would_make_both_equally_stable_to_first_order_V": -0.09}, "what_the_change_does": {"about": "These are against the same capacitor with no change. The changed face was searched afresh, so they include any change in its reconstruction or registry, which can outweigh a small change's own effect.", "without_the_change": "It stays polar, with 62% of the bulk's polarisation across its middle.", "polarised_upwards": {"outcome": "It stays polar, with 65% of the bulk's polarisation across its middle.", "shift_of_the_top's_electron_barrier_eV": {"r²SCAN+rVV10": 0.04, "PBEsol": 0.03, "LDA": 0.04, "RPBE": 0.04, "TASK": 0.06, "the_methods_agree_in_sign": "too close to tell"}}, "polarised_downwards": {"outcome": "It stays polar, with 72% of the bulk's polarisation across its middle.", "shift_of_the_top's_electron_barrier_eV": {"r²SCAN+rVV10": -0.15, "PBEsol": -0.12, "LDA": -0.12, "RPBE": -0.12, "TASK": -0.14, "the_methods_agree_in_sign": "yes"}}}, "polarised_upwards": {"outcome": "It stays polar, with 65% of the bulk's polarisation across its middle.", "between_the_outermost_cation_planes_A": 32.13, "barriers_at_the_bottom_and_top_eV": {"HSE06's edges on r²SCAN+rVV10's line-up": {"for_electrons": [1.48, 0.75], "for_holes": [1.83, 2.57]}, "r²SCAN+rVV10": {"for_electrons": [1.09, 0.36], "for_holes": [1.12, 1.85]}, "PBEsol": {"for_electrons": [0.79, 0.13], "for_holes": [1.01, 1.68]}, "LDA": {"for_electrons": [0.75, 0.09], "for_holes": [1.01, 1.67]}, "RPBE": {"for_electrons": [0.87, 0.19], "for_holes": [1.02, 1.7]}, "TASK": {"for_electrons": [1.3, 0.5], "for_holes": [1.3, 2.1]}, "PBEsol_on_a_finer_k-mesh": {"for_electrons": [0.8, 0.14], "for_holes": [1.01, 1.67]}, "r²SCAN+rVV10_with_spin": {"for_electrons": [0.95, 0.27], "for_holes": [1.26, 1.93]}}, "upward_field_in_the_film_MV_per_cm": {"r²SCAN+rVV10": -2.3, "PBEsol": -2.1, "LDA": -2.1, "RPBE": -2.1, "TASK": -2.5}, "r²SCAN+rVV10_in_the_middle": {"upward_polarisation_of_its_structure_at_no_field_uC_per_cm2": 22.4, "upward_displacement_field_uC_per_cm2": 21.3, "strain_across_the_film_percent": -1.0}, "r²SCAN+rVV10_cation_planes_from_the_bottom": {"height_A": [0.0, 2.05, 4.01, 6.07, 8.03, 10.09, 12.05, 14.12, 16.07, 18.14, 20.1, 22.16, 24.12, 26.18, 28.15, 30.19, 32.13], "cations'_offset_above_their_layer's_anions_A": [0.04, 0.08, 0.08, 0.09, 0.07, 0.09, 0.07, 0.09, 0.07, 0.09, 0.07, 0.09, 0.07, 0.09, 0.07, 0.08, 0.08], "that_offset_in_the_bulk_A": [0.13, 0.14, 0.13, 0.14, 0.13, 0.14, 0.13, 0.14, 0.13, 0.14, 0.13, 0.14, 0.13, 0.14, 0.13, 0.14, 0.13], "states_at_the_Fermi_level_per_eV_and_cation": [0.025, 0.025, 0.00092, 0.001, 1.9e-05, 5.4e-05, 8.6e-07, 1.3e-06, 1.4e-07, 1.4e-05, 1.7e-06, 0.00025, 3.7e-05, 0.0035, 0.0015, 0.059, 0.073], "cations'_mean_Bader_charge_e": [1.57, 2.29, 1.56, 2.3, 1.56, 2.3, 1.56, 2.3, 1.56, 2.3, 1.56, 2.3, 1.56, 2.3, 1.56, 2.3, 1.45]}, "r²SCAN+rVV10_interfaces": {"bottom": {"outermost_cations_to_the_electrode's_first_plane_A": 2.07, "that_plane's_buckling_A": 0.09, "outermost_non-metals'_heights_beyond_those_cations_A": {"O": [0.04]}, "contacts_from_the_film_to_the_electrode": [{"pair": "O–Ru", "per_nm2": 6.4, "shortest_and_mean_A": [1.97, 1.97]}, {"pair": "Ba–O", "per_nm2": 25.4, "shortest_and_mean_A": [2.89, 2.89]}, {"pair": "Ba–Ru", "per_nm2": 25.4, "shortest_and_mean_A": [3.45, 3.45]}, {"pair": "Ba–Sr", "per_nm2": 6.4, "shortest_and_mean_A": [3.97, 3.97]}], "Bader_charge_of_the_electrode's_nearer_half_e_per_nm2": -1.11, "outermost_non-metals'_mean_Bader_charges_e": {"O": -1.17}, "search": "Of 2 structures relaxed on PET-MAD, no other was distinct and low enough to try in DFT."}, "top": {"outermost_cations_to_the_electrode's_first_plane_A": 1.9, "that_plane's_buckling_A": 0.03, "outermost_non-metals'_heights_beyond_those_cations_A": {"O": [-0.08]}, "contacts_from_the_film_to_the_electrode": [{"pair": "O–Ru", "per_nm2": 6.4, "shortest_and_mean_A": [2.0, 2.0]}, {"pair": "Pb–Ru", "per_nm2": 25.4, "shortest_and_mean_A": [3.4, 3.4]}, {"pair": "Pb–Sr", "per_nm2": 6.4, "shortest_and_mean_A": [3.89, 3.89]}], "Bader_charge_of_the_electrode's_nearer_half_e_per_nm2": -1.63, "outermost_non-metals'_mean_Bader_charges_e": {"O": -1.14}, "search": "Of 2 structures relaxed on PET-MAD, no other was distinct and low enough to try in DFT."}}, "r²SCAN+rVV10_structure": {"formula": "Ba8O36Ti8Pb1Ru4Sr3", "cell_A": [[3.965, 0.0, 0.0], [0.0, 3.965, 0.0], [0.0, 0.0, 47.728]], "atoms_x_y_z_A": "O 0.00 1.98 -5.95; O 1.98 0.00 -5.95; Ru 1.98 1.98 -5.93; O 1.98 1.98 -4.01; Sr 0.00 0.00 -3.97; O 0.00 1.98 -2.10; O 1.98 0.00 -2.10; Ru 1.98 1.98 -2.01; O 1.98 1.98 -0.04; Ba 0.00 0.00 0.00; O 1.98 0.00 1.96; O 0.00 1.98 1.96; Ti 1.98 1.98 2.05; O 1.98 1.98 3.94; Ba 0.00 0.00 4.01; O 1.98 0.00 5.98; O 0.00 1.98 5.98; Ti 1.98 1.98 6.07; O 1.98 1.98 7.96; Ba 0.00 0.00 8.03; O 1.98 0.00 10.00; O 0.00 1.98 10.00; Ti 1.98 1.98 10.09; O 1.98 1.98 11.98; Ba 0.00 0.00 12.05; O 1.98 0.00 14.03; O 0.00 1.98 14.03; Ti 1.98 1.98 14.12; O 1.98 1.98 16.00; Ba 0.00 0.00 16.07; O 1.98 0.00 18.05; O 0.00 1.98 18.05; Ti 1.98 1.98 18.14; O 1.98 1.98 20.02; Ba 0.00 0.00 20.10; O 1.98 0.00 22.07; O 0.00 1.98 22.07; Ti 1.98 1.98 22.16; O 1.98 1.98 24.05; Ba 0.00 0.00 24.12; O 1.98 0.00 26.10; O 0.00 1.98 26.10; Ti 1.98 1.98 26.18; O 1.98 1.98 28.07; Ba 0.00 0.00 28.15; O 1.98 0.00 30.11; O 0.00 1.98 30.11; Ti 1.98 1.98 30.19; O 1.98 1.98 32.05; Pb 0.00 0.00 32.13; O 0.00 1.98 34.02; O 1.98 0.00 34.02; Ru 1.98 1.98 34.05; O 1.98 1.98 36.01; Sr 0.00 0.00 36.02; O 0.00 1.98 37.93; O 1.98 0.00 37.93; Ru 1.98 1.98 37.95; O 1.98 1.98 39.87; Sr 0.00 0.00 39.88"}}, "polarised_downwards": {"outcome": "It stays polar, with 72% of the bulk's polarisation across its middle.", "between_the_outermost_cation_planes_A": 32.09, "barriers_at_the_bottom_and_top_eV": {"HSE06's edges on r²SCAN+rVV10's line-up": {"for_electrons": [0.64, 1.32], "for_holes": [2.67, 2.0]}, "r²SCAN+rVV10": {"for_electrons": [0.25, 0.93], "for_holes": [1.96, 1.28]}, "PBEsol": {"for_electrons": [0.04, 0.65], "for_holes": [1.77, 1.15]}, "LDA": {"for_electrons": [0.0, 0.62], "for_holes": [1.76, 1.14]}, "RPBE": {"for_electrons": [0.09, 0.74], "for_holes": [1.8, 1.16]}, "TASK": {"for_electrons": [0.37, 1.14], "for_holes": [2.23, 1.46]}, "PBEsol_on_a_finer_k-mesh": {"for_electrons": [0.05, 0.67], "for_holes": [1.76, 1.14]}, "r²SCAN+rVV10_with_spin": {"for_electrons": [0.18, 0.84], "for_holes": [2.03, 1.37]}}, "upward_field_in_the_film_MV_per_cm": {"r²SCAN+rVV10": 2.1, "PBEsol": 1.9, "LDA": 1.9, "RPBE": 2.0, "TASK": 2.4}, "r²SCAN+rVV10_in_the_middle": {"upward_polarisation_of_its_structure_at_no_field_uC_per_cm2": -24.9, "upward_displacement_field_uC_per_cm2": -23.9, "strain_across_the_film_percent": -0.8}, "r²SCAN+rVV10_cation_planes_from_the_bottom": {"height_A": [0.0, 1.99, 4.04, 6.0, 8.07, 10.03, 12.1, 14.06, 16.13, 18.09, 20.16, 22.12, 24.19, 26.15, 28.2, 30.2, 32.09], "cations'_offset_above_their_layer's_anions_A": [-0.11, -0.09, -0.08, -0.1, -0.08, -0.1, -0.08, -0.1, -0.08, -0.1, -0.08, -0.1, -0.08, -0.1, -0.1, -0.07, -0.11], "that_offset_in_the_bulk_A": [-0.13, -0.14, -0.13, -0.14, -0.13, -0.14, -0.13, -0.14, -0.13, -0.14, -0.13, -0.14, -0.13, -0.14, -0.13, -0.14, -0.13], "states_at_the_Fermi_level_per_eV_and_cation": [0.025, 0.052, 0.00085, 0.0034, 2.1e-05, 0.00025, 1.4e-06, 1.4e-05, 1.5e-07, 2.6e-06, 1.5e-06, 9e-05, 3.9e-05, 0.0016, 0.0014, 0.042, 0.05], "cations'_mean_Bader_charge_e": [1.56, 2.28, 1.56, 2.3, 1.56, 2.3, 1.56, 2.3, 1.56, 2.3, 1.56, 2.3, 1.56, 2.3, 1.56, 2.3, 1.45]}, "r²SCAN+rVV10_interfaces": {"bottom": {"outermost_cations_to_the_electrode's_first_plane_A": 1.97, "that_plane's_buckling_A": 0.03, "outermost_non-metals'_heights_beyond_those_cations_A": {"O": [-0.11]}, "contacts_from_the_film_to_the_electrode": [{"pair": "O–Ru", "per_nm2": 6.4, "shortest_and_mean_A": [2.06, 2.06]}, {"pair": "Ba–O", "per_nm2": 25.4, "shortest_and_mean_A": [2.8, 2.8]}, {"pair": "Ba–Ru", "per_nm2": 25.4, "shortest_and_mean_A": [3.41, 3.41]}, {"pair": "Ba–Sr", "per_nm2": 6.4, "shortest_and_mean_A": [3.92, 3.92]}], "Bader_charge_of_the_electrode's_nearer_half_e_per_nm2": -1.87, "outermost_non-metals'_mean_Bader_charges_e": {"O": -1.19}, "search": "Of 2 structures relaxed on PET-MAD, no other was distinct and low enough to try in DFT."}, "top": {"outermost_cations_to_the_electrode's_first_plane_A": 2.1, "that_plane's_buckling_A": 0.06, "outermost_non-metals'_heights_beyond_those_cations_A": {"O": [0.11]}, "contacts_from_the_film_to_the_electrode": [{"pair": "O–Ru", "per_nm2": 6.4, "shortest_and_mean_A": [1.95, 1.95]}, {"pair": "Pb–Ru", "per_nm2": 25.4, "shortest_and_mean_A": [3.48, 3.48]}, {"pair": "Pb–Sr", "per_nm2": 6.4, "shortest_and_mean_A": [3.99, 3.99]}], "Bader_charge_of_the_electrode's_nearer_half_e_per_nm2": -0.65, "outermost_non-metals'_mean_Bader_charges_e": {"O": -1.13}, "search": "Of 2 structures relaxed on PET-MAD, no other was distinct and low enough to try in DFT."}}, "r²SCAN+rVV10_structure": {"formula": "Pb1O36Ti8Ba8Ru4Sr3", "cell_A": [[3.965, 0.0, 0.0], [0.0, 3.965, 0.0], [0.0, 0.0, 47.748]], "atoms_x_y_z_A": "Sr 0.00 0.00 -7.78; O 1.98 1.98 -7.77; Ru 1.98 1.98 -5.85; O 0.00 1.98 -5.85; O 1.98 0.00 -5.85; Sr 0.00 0.00 -3.92; O 1.98 1.98 -3.91; O 0.00 1.98 -1.98; O 1.98 0.00 -1.98; Ru 1.98 1.98 -1.95; Ba 0.00 0.00 0.00; O 1.98 1.98 0.11; Ti 1.98 1.98 1.99; O 1.98 0.00 2.08; O 0.00 1.98 2.08; Ba 0.00 0.00 4.04; O 1.98 1.98 4.12; Ti 1.98 1.98 6.00; O 1.98 0.00 6.10; O 0.00 1.98 6.10; Ba 0.00 0.00 8.07; O 1.98 1.98 8.15; Ti 1.98 1.98 10.03; O 1.98 0.00 10.13; O 0.00 1.98 10.13; Ba 0.00 0.00 12.10; O 1.98 1.98 12.18; Ti 1.98 1.98 14.06; O 1.98 0.00 14.16; O 0.00 1.98 14.16; Ba 0.00 0.00 16.13; O 1.98 1.98 16.21; Ti 1.98 1.98 18.09; O 1.98 0.00 18.19; O 0.00 1.98 18.19; Ba 0.00 0.00 20.16; O 1.98 1.98 20.24; Ti 1.98 1.98 22.12; O 1.98 0.00 22.22; O 0.00 1.98 22.22; Ba 0.00 0.00 24.19; O 1.98 1.98 24.27; Ti 1.98 1.98 26.15; O 1.98 0.00 26.25; O 0.00 1.98 26.25; Ba 0.00 0.00 28.20; O 1.98 1.98 28.30; Ti 1.98 1.98 30.20; O 1.98 0.00 30.28; O 0.00 1.98 30.28; Pb 0.00 0.00 32.09; O 1.98 1.98 32.20; Ru 1.98 1.98 34.15; O 0.00 1.98 34.21; O 1.98 0.00 34.21; Sr 0.00 0.00 36.08; O 1.98 1.98 36.13; Ru 1.98 1.98 38.05; O 0.00 1.98 38.06; O 1.98 0.00 38.06"}}, "notes_on_the_results": {"doubts": ["With the film polarised upwards, spin moves r²SCAN+rVV10's barriers by up to 0.139 eV (6.3% of its gap), and the voltage across the film from -0.734 to -0.677 V (by 8%).", "With the film polarised upwards, in PBEsol, LDA and RPBE a band edge at a face is within 0.3 eV of the Fermi level or past it, which may pin those methods there.", "With the film polarised downwards, in r²SCAN+rVV10 a band edge at a face is within 0.3 eV of the Fermi level or past it, so carriers may spill into the film and screen it more than they would with the true gap.", "In the capacitor that it's compared with, in PBEsol, LDA and RPBE a band edge at a face is within 0.3 eV of the Fermi level or past it, which may pin those methods there."]}, "run_times": ["r²SCAN+rVV10 relaxation of the film's bulk crystal in VASP (5 atoms): 494 s on 32 vCPUs (AMD EPYC).", "r²SCAN+rVV10, PBEsol, LDA, RPBE, TASK band edges of the film's bulk crystal in VASP (5 atoms): 51 s on 32 vCPUs (AMD EPYC).", "HSE06 band edges of the film's bulk crystal in VASP (5 atoms): 881 s on 32 vCPUs (AMD EPYC).", "r²SCAN+rVV10 Berry phases and PBEsol optical permittivity of the film's bulk crystal in VASP (5 atoms): 1,003 s on 32 vCPUs (AMD EPYC).", "r²SCAN+rVV10 relaxation of an electrode's bulk crystal in VASP (5 atoms): 482 s on 16 vCPUs (AMD EPYC).", "search for an interface's structure with the learned potential PET-MAD, 4 runs (35 atoms): 36 to 39 s each on 8 vCPUs (AMD EPYC).", "first relaxation of a capacitor with the learned potential PET-MAD, 3 runs (60 atoms): 14 to 20 s each on 8 vCPUs (AMD EPYC, Intel Xeon).", "r²SCAN+rVV10 relaxation of a capacitor in VASP, with steps from PET-MAD, 3 runs (60 atoms): 1,787 to 2,366 s each on 32 vCPUs (AMD EPYC, Intel Xeon).", "r²SCAN+rVV10 single point of a capacitor in VASP, with Bader charges by critic2, 3 runs (60 atoms): 267 to 372 s each on 32 vCPUs (AMD EPYC).", "PBEsol, LDA, RPBE single points of a capacitor in VASP, 3 runs (60 atoms): 284 to 375 s each on 32 vCPUs (AMD EPYC).", "PBEsol single point of a capacitor in VASP, 3 runs (60 atoms): 324 to 434 s each on 32 vCPUs (AMD EPYC, Intel Xeon).", "r²SCAN+rVV10 single point of a capacitor with spin in VASP, 3 runs (60 atoms): 868 to 1,274 s each on 32 vCPUs (AMD EPYC, Intel Xeon).", "TASK single point of a capacitor in VASP, 3 runs (60 atoms): 295 to 438 s each on 32 vCPUs (AMD EPYC, Intel Xeon).", "r²SCAN+rVV10 band edges and Berry phase of a crystal that repeats the film's middle in VASP, 3 runs (5 atoms): 96 to 103 s each on 32 vCPUs (AMD EPYC)."]}